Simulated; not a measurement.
{"formula": "Y5Pd6", "space_group": "Cmmm", "property": "electric field gradients and quadrupole couplings", "method": {"name": "r²SCAN", "program": "our DFT code", "known_error": "In our tests on 74 crystals, 83 quadrupole couplings of various elements lay typically 10% from the measured ones, and within 25% four times in five, though small ones can be far off."}, "notes": ["The gradients are for atoms at rest. Vzz is the tensor's principal value of largest size. A coupling is the size of eQVzz/h, for the isotope's tabulated quadrupole moment Q (Stone, IAEA, INDC(NDS)-0833, 2021). A site's number counts its element's sites in the structure's order."], "caution": "Some of these results are doubtful; see the notes after them.", "values": {"sites": {"Y1": {"Vzz_1e21_V_per_m2": 3.73, "asymmetry": 0.19}, "Y2": {"Vzz_1e21_V_per_m2": -1.2, "asymmetry": 0.31}, "Y3": {"Vzz_1e21_V_per_m2": 0.5, "asymmetry": 0.54}, "Pd1": {"Vzz_1e21_V_per_m2": 5.98, "asymmetry": 0.09, "Vzz_axis": "along c", "isotope": "105Pd", "quadrupole_coupling_size_MHz": 95.4, "highest_NQR_line_MHz": 28.6}, "Pd2": {"Vzz_1e21_V_per_m2": 6.84, "asymmetry": 0.44, "Vzz_axis": "along c", "isotope": "105Pd", "quadrupole_coupling_size_MHz": 109, "highest_NQR_line_MHz": 31.6}, "Pd3": {"Vzz_1e21_V_per_m2": 9.23, "asymmetry": 0.02, "Vzz_axis": "along c", "isotope": "105Pd", "quadrupole_coupling_size_MHz": 147, "highest_NQR_line_MHz": 44.2}}}, "structure": {"cell": {"a": 4.325, "b": 29.58, "c": 3.769}, "sites": [["Y", "2a", 0, 0, 0], ["Y", "4i", 0, 0.3831, 0], ["Y", "4j", 0, 0.1987, 0.5], ["Pd", "4i", 0, 0.2811, 0], ["Pd", "4j", 0, 0.0993, 0.5], ["Pd", "4j", 0, 0.4564, 0.5]], "relaxed_in": "r²SCAN", "starting_structure": "a guess, made by putting other elements into a known structure and scaling its cell"}, "ground_state": {"method": "r²SCAN", "program": "our DFT code", "energy_above_hull_meV_per_atom": 53, "magnetic_order": "none"}, "notes_on_the_results": {"notes": ["By Löwdin's projections, Pd1's d orbitals hold 9.35 electrons, and dxy + dx²−y² − (dxz + dyz)/2 − dz² is −0.02, with z along the axis of Vzz; Pd2's d orbitals hold 9.35 electrons, and dxy + dx²−y² − (dxz + dyz)/2 − dz² is −0.03, with z along the axis of Vzz; Pd3's d orbitals hold 9.38 electrons, and dxy + dx²−y² − (dxz + dyz)/2 − dz² is −0.02, with z along the axis of Vzz. These counts move charge from anions to cations, so they compare only between sites with like neighbours, and to about 0.03 electron. A positive imbalance makes Vzz more positive, but uneven p orbitals, which aren't counted, often outweigh it.", "The gradient at Pd1, Pd2 and Pd3 is what is left of large parts that cancel. In our repeats of gradients over 0.3 × 10²¹ V/m² that passed our other checks, our DFT code's and VASP's sizes differed by over a quarter at 3 of 36 sites of Pd and 12 of 55 of Pt.", "At Y1, Y2 and Y3, a coarser mesh of k-points may change the gradient by up to a quarter, or by 0.04 × 10²¹ V/m² where it is small."]}, "run_times": {"this_property": ["Our DFT code, r²SCAN single point with electric field gradients (11 atoms, 810 k-points): 18 s on 16 vCPUs (AMD EPYC).", "Our DFT code, r²SCAN single point with electric field gradients (11 atoms, 384 k-points): 40 s on 4 vCPUs (AMD EPYC).", "Our DFT code, r²SCAN single point (11 atoms, 384 k-points): 55 s on 4 vCPUs (AMD EPYC).", "Together these used 11 vCPU-minutes."]}}